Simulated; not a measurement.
{"property": "capture of carriers at a defect's level", "host": "germanium", "formula": "Ge", "space_group": "Fd-3m", "defect": "Ir on a site of Ge", "symbol": "Ir_Ge", "level": "(+1/0)", "series": ["Capture at the levels of Ir_Ge in germanium", "Capture at the (+1/0) level of Ir_Ge in germanium, alone and with a neighbouring defect", "Capture at the (+1/0) level of defects on a site of Ge in germanium", "Capture at the (+1/0) level of Ir on a group-IV site, in several hosts"], "method": "Every value is calculated by DFT, and not measured, in our plane-wave PAW DFT code. Each is under its method's name: the screened hybrid HSE06; DD-r²SCAN, which is r²SCAN with a share of 1/ε∞ = 0.065 of unscreened exact exchange; the middle-range hybrid HISS; or plain r²SCAN, whose gap is too narrow. The cell has 216 sites, on the measured lattice (at 298 K, doi:10.1107/S0021889875010965), with a shifted 2×2×2 k-mesh and smooth cutoffs centred on 360 eV (HSE06 and HISS) and 570 eV (DD-r²SCAN and r²SCAN). The defect's runs and the band edges take large frozen cores for Ge. Each charge's start came from a search of many sites, shapes and spins in r²SCAN and HSE06. HSE06 relaxed those starts. To find two states that a downhill path joins, one charge's structure is then given the other charge and relaxed. Each method relaxed both states at those spins, and followed each along the line through the minima, with closed shells kept unpolarised. Lower electronic states were searched for at both minima's structures, and not at the other points. The points take a looser SCF tolerance than the default, which moved a test's energy by under 0.2 meV. Where the carrier leaves its orbital on the defect, the difference of the two curves is extended as a straight line. Levels have Kumagai and Oba's correction (Phys. Rev. B 89, 195205), and count from that method's own band edges. Cross-sections follow Alkauskas, Yan and Van de Walle (Phys. Rev. B 90, 075202), on each method's anharmonic curves. All take HSE06's electron–phonon coupling with the bands within 26 meV of the edge, uncorrected for the cell's charge, and a point charge's Sommerfeld factor at HSE06's harmonic mean mass. That analysis is by our own code. There is no spin–orbit coupling, dispersion term, vibrational entropy or narrowing of the gap by vibrations.", "lab_check": {"result": "This kind missed most of the marks that were set before it was compared with measurements. Only its levels passed. The figures are HSE06's, mostly for Si, Ge and GaN, and no gate oxide or silicon nitride was checked.", "levels": "Passed in HSE06 and DD-r²SCAN, and missed in the other two. 55 of 57 were found, and missed by 0.13 eV on average (10% of the gap), and by up to 0.67. DD-r²SCAN's missed by 0.13, HISS's by 0.18 and r²SCAN's by 0.28. Differences within a host missed by 0.14 eV, which is 90% of their mean size, though those over 0.2 eV had the right sign in 93% of pairs. The only three in oxides (Ga₂O₃ and ZnO) were all about 0.4 eV too shallow (34 to 71% of their depth). HSE06's gaps of GaN and AlN are 8% too narrow, and the other hybrids' 5 to 16% too wide. Oxides' gaps may be further off.", "relaxation_energies": "Missed. 20 were too large by 0.17 eV on average (53% of the measured mean), as an offset and not a factor, and the other hybrids' were larger still. In GaN about 0.07 eV of that comes from how the measured ones are defined. Changes within a host were good to 28%, and those over 0.1 eV had the right sign in 96% of pairs. Ten phonon energies were 37% too low, largely as they leave out the ions beyond the cell.", "light": "Missed. All 16 energies were too low, by 0.45 eV on average (17%; DD-r²SCAN's missed by 12% and HISS's by 11%) and by up to 1.3 in ZnO, though changes over 0.2 eV within a host all had the right sign. Ten widths in GaN were within 11% on average, but their order was unreliable.", "cross_sections": "Missed badly. 30 of 44 got a value. The 16 that release under three times their relaxation energy were off by a median factor of 10, and by up to 10⁵. The other 14 were off by a median factor of about 6,000, and by up to 10¹⁰ or more, nearly all too low, as were all 7 at attractive centres.", "barriers": "Missed. The cross-sections' own had a value for only 11, which missed by 0.02 eV on average, or as much as their size. Of the 16 classical barriers on the curves, 8 were under 0.1 eV, and the rest were 0.12 to 2.3 eV. So a high barrier or a small cross-section here doesn't show that the real capture is slow."}, "known_error": "A random sample, of 69 levels of 25 defects, was repeated in HSE06 in a cell about twice as large, at one k-point. In gaps over 2 eV the levels moved by 0.3% of the gap on average, the relaxation energies by 1.5% of their mean and the barriers by 5% of theirs. In narrower gaps those were 1.3%, 7% and 27%, the last mostly in a few cases. Cross-sections typically moved under twofold, but at worst by over 10⁵ (in Ge). By the later, fuller set of those repeats, about one in nine distances between the minima, and one in seven Huang–Rhys factors, moved by 10% or more. Searching 26 crossings in all coordinates changed their barriers by about 20% of their mean, and lowered 5 by over 0.1 eV. In a small cell, VASP's HSE06 repeated 172 sums of the two relaxation energies to 0.3% of their mean in the wider gaps, and to 0.5% in the narrower. In one more it ended in another electronic state, and was 55% higher. A barrier that rests on an extended curve is rough. Searching 47 defects again, with three times the random moves, found a state that was over 0.1 eV lower at 5 of their 154 stable charges (3%), all in oxides.", "definitions": "Q is the mass-weighted distance along the straight line from the higher charge's minimum (x = 0) to the lower's (x = 1). A charge's relaxation energy is its energy at the other's structure above its own minimum. Its phonon energy is from the cell's curvature along Q about that minimum, and its Huang–Rhys factor counts the phonons in its relaxation. A barrier on the curves is the least classical energy at which the two states meet, with the carrier at its band's edge. Tunnelling or a crossing off the line can make a real activation energy far lower, and a repulsive centre's field adds to it. Marcus's is (released − λ)²/4λ, for the mean relaxation energy λ, where the two are within twofold. A capture is inverted if it releases more than the final charge's relaxation energy. Light's energies are vertical ones, between the level and that band's edge. They're given where they lie in the gap and both charges keep the carrier on the defect, and don't show that it glows. A width is at half height, for a Gaussian. It takes one vibration along the line for all those in the cell, and so is narrower than they would give wherever soft and stiff ones both take part. A cross-section is for direct capture by many phonons alone, into one final structure, and is the coefficient over √(3kT/m), with the density-of-states mass. It leaves out capture through excited or hydrogen-like states, other vibrations, Auger capture and light, so a real one can be far larger. The carrier is taken to be in its band, though many oxides trap holes by themselves. A host's atom between the sites, with an empty site beside it, has sometimes just swung aside by about 1 Å, with its bonds whole. A small v is a vacancy.", "notes_with_values_in_HSE06_unless_they_name_another_method": ["Some of these results are doubtful; see the notes after them."], "band_gap_eV": {"HSE06": 0.79, "DD-r²SCAN": 0.71, "HISS": 1.06, "r²SCAN": 0.45}, "level_above_valence_band_eV": {"HSE06": 0.31, "DD-r²SCAN": 0.28, "HISS": 0.38, "r²SCAN": 0.14}, "distance_between_the_minima_u½Å": {"HSE06": 2.72, "DD-r²SCAN": 2.28, "HISS": 2.9, "r²SCAN": 0.62}, "longest_move_of_an_atom_Å": {"HSE06": 0.1, "DD-r²SCAN": 0.08, "HISS": 0.12, "r²SCAN": 0.01}, "states": [{"charge": 1, "net_spin_μB": 0, "structure_in_HSE06": "One Ir lies on a 4-fold site of Ge, with 4 Ge at 2.39 Å.", "relaxation_energy_eV": {"HSE06": 0.1, "DD-r²SCAN": 0.08, "HISS": 0.14, "r²SCAN": 0.02}, "phonon_energy_meV": {"HSE06": 11, "DD-r²SCAN": 12, "HISS": 12, "r²SCAN": 20}, "Huang_Rhys_factor": {"HSE06": 9.4, "DD-r²SCAN": 7.0, "HISS": 12.0, "r²SCAN": 0.94}}, {"charge": 0, "net_spin_μB": 1, "structure_in_HSE06": "One Ir lies on a 4-fold site of Ge, with 4 Ge at 2.37 to 2.39 Å.", "relaxation_energy_eV": {"HSE06": 0.06, "DD-r²SCAN": 0.02, "HISS": 0.12, "r²SCAN": 0.02}, "phonon_energy_meV": {"HSE06": 11, "DD-r²SCAN": 11, "HISS": 12, "r²SCAN": 20}, "Huang_Rhys_factor": {"HSE06": 5.5, "DD-r²SCAN": 2.1, "HISS": 10.0, "r²SCAN": 0.95}}], "electron_capture": {"reaction": "Ir_Ge(+1) + e⁻ → Ir_Ge(0)", "centre": "attractive", "energy_released_eV": {"HSE06": 0.48, "DD-r²SCAN": 0.42, "HISS": 0.68, "r²SCAN": 0.31}, "barrier_rests_on_an_extended_curve_in": "HISS and r²SCAN", "barrier_on_the_curves_eV": {"HSE06": "not found, as the level stops moving", "DD-r²SCAN": "not found, as the level stops moving", "HISS": 0.59, "r²SCAN": 1.12}, "Marcus's_barrier_eV": {"HSE06": 0.49, "HISS": 0.58, "r²SCAN": 1.09}, "emitted_light_eV": {"HSE06": 0.42, "DD-r²SCAN": 0.4, "HISS": 0.56, "r²SCAN": 0.29}, "its_width_at_0_K_eV": {"DD-r²SCAN": 0.02, "r²SCAN": 0.05}, "absorbed_light_that_frees_the_carrier_eV": {"HSE06": 0.58, "DD-r²SCAN": 0.5, "HISS": 0.82, "r²SCAN": 0.33}, "doubts_on_the_cross_section": "An attractive centre often captures much faster through its hydrogen-like states.", "direct_multiphonon_cross_section_at_300_K_cm²": {"HISS": 1e-22, "r²SCAN": 5.8e-23}, "in_HSE06": {"coupling_eV_per_u½Å": 0.0042, "coupling_taken_at": "Ir_Ge(0)", "Sommerfeld_factor_at_300_K": 3.8}}, "hole_capture": {"reaction": "Ir_Ge(0) + h⁺ → Ir_Ge(+1)", "centre": "neutral", "energy_released_eV": {"HSE06": 0.31, "DD-r²SCAN": 0.28, "HISS": 0.38, "r²SCAN": 0.14}, "barrier_rests_on_an_extended_curve_in": "DD-r²SCAN", "barrier_on_the_curves_eV": {"HSE06": 0.14, "DD-r²SCAN": 0.13, "HISS": 0.12, "r²SCAN": 0.21}, "Marcus's_barrier_eV": {"HSE06": 0.16, "HISS": 0.12, "r²SCAN": 0.19}, "emitted_light_eV": {"HSE06": 0.21, "DD-r²SCAN": 0.2, "HISS": 0.24, "r²SCAN": 0.12}, "its_width_at_0_K_eV": {"HSE06": 0.08, "DD-r²SCAN": 0.07, "HISS": 0.1, "r²SCAN": 0.05}, "absorbed_light_that_frees_the_carrier_eV": {"HSE06": 0.37, "DD-r²SCAN": 0.31, "HISS": 0.5, "r²SCAN": 0.16}, "doubts_on_the_cross_section": "In HSE06 the capture releases over three times its relaxation energy, where one vibration gives far too little, and other routes usually take over.", "direct_multiphonon_cross_section_at_300_K_cm²": {"HSE06": 5.3e-16, "DD-r²SCAN": 4.1e-16, "HISS": 6e-16, "r²SCAN": 2.5e-16}, "its_range_among_the_hybrids_in_decades": 0.2, "in_HSE06": {"coupling_eV_per_u½Å": 0.022, "coupling_taken_at": "Ir_Ge(0)", "Sommerfeld_factor_at_300_K": 1.0, "coefficient_at_300_K_cm³_per_s": 1e-08, "cross_section_cm²": {"150 K": 3.2e-17, "450 K": 1.6e-15}, "its_activation_energy_near_300_K_eV": 0.09}}, "agreement_between_methods": {"the_level_lies": {"in the gap's lower half": "HSE06, DD-r²SCAN, HISS and r²SCAN"}, "the_lower_barrier_on_the_curves_is": {"the hole's": "HISS and r²SCAN"}, "the_electron's_capture_is": {"inverted": "HSE06, DD-r²SCAN, HISS and r²SCAN"}, "the_hole's_capture_is": {"inverted": "HSE06, DD-r²SCAN, HISS and r²SCAN"}, "range_of_λ_among_the_hybrids_as_percent_of_its_mean": 91}, "atoms_in_HSE06": {"orbital_that_takes_the_carrier": "By Löwdin's projections at x = 0.5 and one k-point, which can make like atoms differ, it has 19% on Ge1 (mostly p), 18% on Ir1 (mostly d) and 8% on Ge2 (mostly p), and 14% on the half of the atoms that is furthest from the defect.", "bonds_and_near_distances_that_change_most_Å_from_+1_to_0": ["Ge10–Ge1 2.474 → 2.450", "Ge9–Ge1 2.474 → 2.451", "Ge8–Ge1 2.474 → 2.452", "Ge4–Ge5 2.473 → 2.452", "Ge2–Ge7 2.473 → 2.453", "Ge6–Ge3 2.473 → 2.453"], "columns": "atom | place at x = 0, in Å from the defect's middle | move to x = 1, in Å | moments at x = 0 and 1, in μB", "nearest_atoms": ["Ir1 | 0.00 0.00 0.00 | -0.06 -0.06 0.06 | 0.00 0.30", "Ge1 | -1.38 -1.38 1.38 | -0.06 -0.06 0.06 | 0.00 0.12", "Ge2 | -1.38 1.38 -1.38 | 0.09 0.00 0.00 | 0.00 0.03", "Ge3 | 1.38 1.38 1.38 | -0.01 -0.01 -0.09 | 0.00 0.03", "Ge4 | 1.38 -1.38 -1.38 | 0.00 0.09 0.00 | 0.00 0.04", "Ge5 | 2.82 0.02 -2.82 | 0.02 0.00 -0.02 | 0.00 0.04", "Ge6 | 2.82 2.82 -0.02 | 0.02 0.02 0.00 | 0.00 0.04", "Ge7 | 0.02 2.82 -2.82 | 0.00 0.02 -0.02 | 0.00 0.04", "Ge8 | -2.82 -2.82 -0.02 | -0.03 -0.02 0.03 | 0.00 0.02", "Ge9 | 0.02 -2.82 2.82 | -0.03 -0.03 0.03 | 0.00 0.02", "Ge10 | -2.82 0.02 2.82 | -0.03 -0.03 0.03 | 0.00 0.02"]}, "curves_in_HSE06": {"columns": "x | Q in u½Å | the cell's energy in eV above its own minimum, of Ir_Ge(+1) | of Ir_Ge(0). Brackets mark a point that the curve leaves out, as one charge's electrons are changing their state there or before it, and a dash one that wasn't obtained.", "points": ["-4.86 | -13.22 | 2.572 | –", "-3.53 | -9.60 | 1.389 | (1.455)", "-2.32 | -6.32 | 0.604 | (0.662)", "-1.15 | -3.13 | 0.146 | (0.215)", "0.00 | 0.00 | 0.000 | (0.059)", "0.25 | 0.68 | 0.007 | (0.051)", "0.50 | 1.36 | 0.026 | 0.025", "0.75 | 2.04 | 0.059 | 0.006", "1.00 | 2.72 | 0.104 | 0.000", "2.18 | 5.92 | 0.473 | 0.152", "3.32 | 9.04 | (1.069) | 0.611", "4.48 | 12.18 | (1.873) | 1.405", "5.73 | 15.60 | – | 2.640"]}, "host_crystal": {"primitive_cell_Å": ["0.0000 2.8289 -2.8289", "-2.8285 -2.8288 0.0000", "0.0000 2.8289 2.8289"], "supercell_matrix": [[3, 6, 3], [3, 0, 3], [3, 0, -3]], "nearest_image_Å": 17, "means_over_directions_in_HSE06": {"optical_permittivity": 15.36, "static_permittivity": 15.4}, "masses_of_one_band_and_valley_in_HSE06": {"electron": {"density_of_states": 0.21, "harmonic_mean": 0.12}, "hole": {"density_of_states": 0.39, "harmonic_mean": 0.077}}}, "notes_on_the_results": {"notes_with_values_in_HSE06_unless_they_name_another_method": ["In HSE06 and DD-r²SCAN the level stops moving along the line before it reaches the conduction band. An excited state, which an extended curve may follow, or other motions could still take it there, so this doesn't show that electrons are captured slowly.", "In HSE06 and HISS the carrier changes its orbital on the defect between the minima. The curves keep to one orbital, so barriers beyond that change are less sure."]}, "run_times": ["HSE06 relaxation and search for lower electronic states in our DFT code, 3 runs (216 atoms): 31 to 43 s each on one H200.", "HSE06 in our DFT code: both charges' relaxations, the points of both curves, and the searches for lower electronic states (216 atoms): 512 s on one H200.", "HSE06 relaxation of the perfect supercell, and band edges in the primitive cell, in our DFT code (216 atoms): 15 s on one H100.", "HSE06 electron–phonon couplings with the band edges in our DFT code (216 atoms): 243 s on one H200.", "DD-r²SCAN in our DFT code: both charges' relaxations, the points of both curves, and the searches for lower electronic states (216 atoms): 1,382 s on one H100.", "DD-r²SCAN relaxation of the perfect supercell, and band edges in the primitive cell, in our DFT code (216 atoms): 26 s on one H200.", "HISS in our DFT code: both charges' relaxations, the points of both curves, and the searches for lower electronic states (216 atoms): 597 s on one H200.", "HISS relaxation of the perfect supercell, and band edges in the primitive cell, in our DFT code (216 atoms): 36 s on one H200.", "r²SCAN in our DFT code: both charges' relaxations, the points of both curves, and the searches for lower electronic states (216 atoms): 4,303 s on 32 vCPUs (AMD EPYC).", "r²SCAN relaxation of the perfect supercell, and band edges in the primitive cell, in our DFT code (216 atoms): 81 s on 32 vCPUs (AMD EPYC)."]}